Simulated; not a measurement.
{"formula": "Ti4Fe2Si5", "space_group": "Ibam", "property": "electric field gradients and quadrupole couplings", "method": {"name": "r²SCAN", "program": "dft", "known_error": "In our tests on 74 crystals, none a known magnet or with a U, 83 quadrupole couplings lay typically 10% from the measured ones, but small ones can be far off, and in four salts with nearly degenerate d orbitals Fe's Mössbauer splittings were mostly 1.6 to 3 times too large."}, "notes": ["The gradients are for atoms at rest. Vzz is the tensor's principal value of largest size. A coupling is the size of eQVzz/h, for the isotope's tabulated quadrupole moment Q (Stone, IAEA, INDC(NDS)-0833, 2021). A site's number counts its element's sites in the structure's order.", "The gradients are those of the magnetic state, whose order, uneven filling of the orbitals or slight distortion can give a site a gradient or an asymmetry that the structure's symmetry forbids. Where it makes a site's atoms differ, the largest is given. An NQR line leaves out the hyperfine field of that order, which would split it.", "The remaining notes are on the crystal's structure and ground state.", "r²SCAN puts the magnetic metals Cr, Fe and Co too low in energy beside many of their compounds, so one that has been made can seem unstable, most of all where that element is among its competing phases.", "r²SCAN can give a metal moments that are too large, or that the real one lacks, and can choose the wrong order."], "caution": "Some of these results are doubtful; see the notes after them.", "values": {"sites": {"Ti1": {"Vzz_1e21_V_per_m2": -2.3, "asymmetry": 0.04, "Vzz_axis": "along c", "isotope": "49Ti", "quadrupole_coupling_size_MHz": 13.7, "highest_NQR_line_MHz": 2.94}, "Ti2": {"Vzz_1e21_V_per_m2": -3.07, "asymmetry": 0.61, "Vzz_axis": "at 27° to its shortest bond (to Si)", "isotope": "49Ti", "quadrupole_coupling_size_MHz": 18.3, "highest_NQR_line_MHz": 3.78}, "Fe": {"Vzz_1e21_V_per_m2": 4.34, "asymmetry": 0.64}, "Si1": {"Vzz_1e21_V_per_m2": -3.72, "asymmetry": 0.98}, "Si2": {"Vzz_1e21_V_per_m2": -4.18, "asymmetry": 0.29}, "Si3": {"Vzz_1e21_V_per_m2": -3.15, "asymmetry": 1.0}}}, "structure": {"cell": {"a": 7.738, "b": 15.907, "c": 4.881}, "sites": [["Ti", "8j", 0.1097, 0.1409, 0], ["Ti", "8j", 0.2451, 0.4366, 0], ["Fe", "8g", 0, 0.3078, 0.25], ["Si", "4a", 0, 0, 0.25], ["Si", "8j", 0.0827, 0.5687, 0], ["Si", "8j", 0.2007, 0.7831, 0]], "relaxed_in": "r²SCAN", "starting_structure": "a calculated one from the Alexandria database"}, "ground_state": {"method": "r²SCAN", "program": "dft", "energy_above_hull_meV_per_atom": 44, "magnetic_order": "antiferromagnetic"}, "notes_on_the_results": {"notes": ["At Fe, Si1, Si2 and Si3, a coarser mesh of k-points may change the gradient by up to a quarter, or by 0.04 × 10²¹ V/m² where it is small.", "Where the asymmetry is near 1, Vzz's sign and axis say little."]}, "run_times": {"this_property": ["r²SCAN single point with electric field gradients, 2 runs (22 atoms, spin-polarised): 2.1 min (320 k-points) and 4.2 min (648 k-points) on 16 vCPUs (Intel Xeon)."]}}